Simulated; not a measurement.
{"formula": "YbH2", "space_group": "Fm-3m", "property": "plasma frequency and Fermi velocity", "method": {"name": "r²SCAN", "program": "The DFT code and BoltzTraP2 26.3.1", "known_error": "In our tests on 28 metals, its plasma frequencies missed the measured ones by 13% in the median and were mostly too high, most of all in the magnets Fe and FeSn, at 1.7 and 2.6 times the measured."}, "notes": ["BoltzTraP2 interpolated the bands from 6228 irreducible k-points. The sums over the Fermi surface are at 300 K, without spin–orbit coupling. The plasma frequency is Drude's, unscreened. All electrons are taken to have one mean free path λ, which isn't calculated. Correlations that make electrons heavier are left out.", "These are the figures of the magnetic order that is given, and can change much with that order.", "The remaining notes are on the crystal's structure and ground state.", "r²SCAN binds trivalent Yb too weakly, by about 0.6 eV for each Yb atom beyond its usual error, and divalent YbCl₂ by 0.4, in our tests against measurement. It also puts Yb's filled 4f levels too high, which narrows the gap of a compound of divalent Yb or closes it."], "caution": "The crystal's structure or ground state is in some doubt; see the notes after the results.", "values": {"plasma_frequency_eV": 3.3, "rms_fermi_velocity_1e5_m_per_s": 2.09, "resistivity_times_mean_free_path_1e-16_ohm_m2": 15.4}, "structure": {"cell": {"a": 5.217}, "sites": [["Yb", "4a", 0, 0, 0], ["H", "8c", 0.25, 0.25, 0.25]], "relaxed_in": "r²SCAN", "starting_structure": "a calculated one from the Materials Project"}, "ground_state": {"method": "r²SCAN", "program": "dft", "energy_above_hull_meV_per_atom": 0, "magnetic_order": "antiferromagnetic", "kind_of_order_is_decided_in_this_method": false}, "notes_on_the_results": {"notes": ["On their own k-mesh, these sums have 1.13 states per eV and atom at the Fermi level.", "The remaining notes are on the crystal's structure and ground state.", "The magnetic order is undecided, since the lowest states are too close to rank with confidence. DFT often gives a metal weak moments that the real one lacks, so this one's may not be real.", "Spin–orbit coupling takes the ground state's density of states at the Fermi level from 1.13 to 1.55 per eV per atom. So large a change may come from a sharp peak, and is then unreliable."]}, "run_times": {"this_property": ["r²SCAN single point with band energies, 17 runs (6 atoms, 2,916 k-points, spin-polarised): from 38 s (bands at 132 k-points) to 72 s (bands at 890 k-points) on 16 vCPUs (AMD EPYC), summing to 16 min.", "BoltzTraP2, band interpolation and Boltzmann transport, 4 runs (6 atoms, 12 bands): from 13 s (132 irreducible k-points) to 56 s (2,128 irreducible k-points) on 4 vCPUs (AMD EPYC), summing to 1.7 min.", "BoltzTraP2, band interpolation and Boltzmann transport (6 atoms, 12 bands, 6,228 irreducible k-points): 3.2 min on 32 vCPUs (AMD EPYC).", "Together these used 6.1 vCPU-hours."]}}